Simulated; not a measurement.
{"formula": "Fe5(TeO3)6Cl2", "space_group": "P1", "property": "magnetic ground state among collinear orders", "method": {"name": "r²SCAN+U+rVV10 (U = 2.5 eV on Fe)", "program": "dft", "known_error": "On oxides and halides with a U in our tests, it told rightly whether a magnet has a net moment or is an antiferromagnet in 158 of 184, missed measured ordered moments by 0.3 μB on average, and gave an order to 10 of 11 that really have none. Its competing phases and elements may have used one too. Put on one zero, their energies agreed within 0.13 meV per atom in nine of ten, but about one magnetic run in fifty ended in another state."}, "notes": ["The moments are spins alone, and a site's is that within a sphere whose radius is about 0.4 of its atom's shortest bond.", "A label such as Fe4 counts that element's sites, in the structure's order.", "The values with spin–orbit coupling rest on a further run, with no atom moved and the spins started along c. All the others leave it out.", "In our tests on oxides, the gap in r²SCAN with a U missed measured ones by 0.5 eV on average, and was about as often too wide as too narrow.", "With a U, an order of the d orbitals can distort a crystal far more than it really does."], "caution": "Some of these results are doubtful; see the notes after them.", "structure": {"cell": {"a": 4.889, "b": 9.255, "c": 10.249, "alpha": 75.31, "beta": 89.42, "gamma": 75.11}, "sites": [["Fe", "1a", 0, 0, 0], ["Fe", "1a", 0.0467, 0.8217, 0.5942], ["Fe", "1a", 0.232, 0.4943, 0.7542], ["Fe", "1a", 0.5211, 0.907, 0.292], ["Fe", "1a", 0.8241, 0.3197, 0.8476], ["Te", "1a", 0.1259, 0.6714, 0.1814], ["Te", "1a", 0.3488, 0.2607, 0.1015], ["Te", "1a", 0.4468, 0.1081, 0.7219], ["Te", "1a", 0.6036, 0.7175, 0.8702], ["Te", "1a", 0.6976, 0.563, 0.4963], ["Te", "1a", 0.918, 0.1413, 0.4082], ["Cl", "1a", 0.2627, 0.3536, 0.4282], ["Cl", "1a", 0.7704, 0.4596, 0.1692], ["O", "1a", 0.0694, 0.2067, 0.0128], ["O", "1a", 0.1067, 0.0288, 0.5782], ["O", "1a", 0.162, 0.2936, 0.7399], ["O", "1a", 0.2141, 0.0889, 0.2966], ["O", "1a", 0.266, 0.8493, 0.1711], ["O", "1a", 0.3151, 0.9698, 0.8602], ["O", "1a", 0.3181, 0.6957, 0.7477], ["O", "1a", 0.4159, 0.7573, 0.4664], ["O", "1a", 0.4578, 0.38, 0.9321], ["O", "1a", 0.5909, 0.4442, 0.6639], ["O", "1a", 0.628, 0.0656, 0.1301], ["O", "1a", 0.7255, 0.1318, 0.8373], ["O", "1a", 0.7439, 0.8494, 0.7279], ["O", "1a", 0.7914, 0.9563, 0.4249], ["O", "1a", 0.8332, 0.7274, 0.2957], ["O", "1a", 0.8854, 0.5308, 0.8523], ["O", "1a", 0.9415, 0.7799, 0.0112], ["O", "1a", 0.9816, 0.621, 0.5826]], "relaxed_in": "r²SCAN+U+rVV10 (U = 2.5 eV on Fe)", "starting_structure": "a calculated one from the Materials Project"}, "values": {"magnetic_order": "ferrimagnetic", "kind_of_order_is_decided_in_this_method": true, "net_moment_μB_per_formula_unit": 14.0, "magnetisation_T": 0.38, "site_moments_μB": {"Fe4": -3.96, "Fe3": 3.96, "Fe5": 3.91, "Fe2": 3.99, "Fe1": 3.53, "O9": 0.16, "O10": 0.14, "O11": -0.05, "O7": 0.19, "O12": 0.14, "O6": 0.06, "O13": 0.11, "O5": -0.06, "O4": -0.06, "O15": -0.07, "O3": 0.18, "O16": 0.17, "O2": 0.09, "O1": 0.12, "O18": 0.14}, "with_spin_orbit": {"sizes_of_spin_moments_μB": {"Fe": {"from": 3.53, "to": 3.98}, "O": {"from": 0.02, "to": 0.18}}, "net_spin_moment_μB_per_formula_unit": 13.99}, "without_it_on_the_same_k_points": {"sizes_of_spin_moments_μB": {"Fe": {"from": 3.53, "to": 3.99}, "O": {"from": 0.02, "to": 0.19}}, "net_spin_moment_μB_per_formula_unit": 14.0}, "list_of_orders_from_another_structure_or_filling": [{"order": "the ground state's order (spins opposed in none of the Fe–Fe pairs at 2.89 Å, none at 2.96 Å, all at 3.79 Å and none at 4.79 Å)", "energy_meV_per_magnetic_atom": -14.1}, {"order": "spins opposed in none of the Fe–Fe pairs at 2.89 Å, none at 2.96 Å, all at 3.79 Å and all at 4.79 Å", "energy_meV_per_magnetic_atom": -12.1}, {"order": "spins opposed in none of the Fe–Fe pairs at 2.89 Å, all at 2.96 Å, all at 3.79 Å and all at 4.79 Å", "energy_meV_per_magnetic_atom": -11.7}, {"order": "spins opposed in all of the Fe–Fe pairs at 2.89 Å, all at 2.96 Å, all at 3.79 Å and none at 4.79 Å", "energy_meV_per_magnetic_atom": -9.8}, {"order": "parallel spins", "energy_meV_per_magnetic_atom": 0}]}, "ground_state": {"method": "r²SCAN+U+rVV10", "program": "dft", "energy_above_hull_meV_per_atom": 6}, "notes_on_the_results": {"notes": ["By their coarse meshes of k-points, the list's energies can be several meV off.", "The runs in the list of orders had another structure, spin state or filling of the orbitals than the ground state, so their energies don't measure the coupling of its spins.", "The crystal's relaxation began in space group P-1 with 31 atoms in the primitive cell, and didn't keep that symmetry.", "Spins are parallel out to 2.97 Å, and opposed in all of the Fe1–Fe4 pairs at 3.73 Å and in all of the Fe2–Fe4 pairs at 3.83 Å.", "This is the lowest state found from 39 collinear starts. The list's distances and energies, per Fe, are from rougher runs with fewer k-points, on the structure to which parallel spins first relaxed. With the two compared states relaxed and with the full k-points, this state lies 15.6 meV per Fe below parallel spins. The list leaves out further states, from −9.3 up.", "Parallel spins gain 37 meV per Fe by a distortion that changes the crystal's symmetry, to which an opposed order led, and the comparison allows for that.", "The electrons with a U may settle in several states, and this is the lowest that a search found in this cell. The orbitals with a U have less symmetry than the starting structure, and the atoms were free to follow."]}}